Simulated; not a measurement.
{"formula": "Rb3VO(CO3)(O2)2", "space_group": "Cm", "property": "Raman spectrum", "method": {"name": "harmonic modes at Γ, from force constants, Born charges and Raman tensors by perturbation theory in r²SCAN, with Placzek's formula for a powder's areas at 532 nm and 300 K, off resonance", "program": "The DFT code, with our own scripts for the modes, their symmetries and their areas", "known_error": "In our tests on 40 insulators, half of 110 measured Raman lines were met within 1.4%, and nine in ten within 7%; the line of largest area was the one that is measured strongest in 8 of 10 crystals (whose spectra we took from memory), and no efficiency was set against a measured one."}, "notes": ["Strongest means of largest area. Widths aren't calculated, and a narrow line may stand taller.", "Only a few kinds of bond are examined in naming a mode's motion, so it may also stretch others.", "Stability away from Γ wasn't calculated.", "The remaining notes are on the crystal's structure and ground state.", "In a chromate or an alkali metal's vanadate, the gap in r²SCAN can be too wide, as four were by 15 to 23% in our tests."], "caution": "Some of these results are doubtful; see the notes after them.", "values": {"lines_allowed_by_symmetry": 36, "strongest_line_cm-1": 492, "strongest_line_percent_of_area": 15, "strongest_line_efficiency_1e-9_per_cm_per_sr": 47, "total_efficiency_1e-9_per_cm_per_sr": 320, "lines": [{"frequency_cm-1": 57, "symmetry": "A″", "area_percent_of_strongest": 27, "kinetic_energy_and_motion": "Rb 71%, O 26%"}, {"frequency_cm-1": 61, "symmetry": "A′", "area_percent_of_strongest": 14, "kinetic_energy_and_motion": "Rb 82%"}, {"frequency_cm-1": 74, "symmetry": "A″", "area_percent_of_strongest": 22, "kinetic_energy_and_motion": "Rb 85%"}, {"frequency_cm-1": 74, "symmetry": "A′", "area_percent_of_strongest": 11, "kinetic_energy_and_motion": "Rb 79%, O 15%"}, {"frequency_cm-1": 80, "symmetry": "A′", "area_percent_of_strongest": 15, "kinetic_energy_and_motion": "Rb 56%, O 32%"}, {"frequency_cm-1": 87, "symmetry": "A″", "area_percent_of_strongest": 6, "kinetic_energy_and_motion": "Rb 78%, O 16%"}, {"frequency_cm-1": 94, "symmetry": "A′", "area_percent_of_strongest": 8, "kinetic_energy_and_motion": "Rb 93%"}, {"frequency_cm-1": 105, "symmetry": "A″", "area_percent_of_strongest": 13, "kinetic_energy_and_motion": "O 72%, Rb 24%"}, {"frequency_cm-1": 118, "symmetry": "A″", "area_percent_of_strongest": 1, "kinetic_energy_and_motion": "Rb 52%, O 46%"}, {"frequency_cm-1": 126, "symmetry": "A′", "area_percent_of_strongest": 4, "kinetic_energy_and_motion": "Rb 44%, O 41%"}, {"frequency_cm-1": 140, "symmetry": "A′", "area_percent_of_strongest": 12, "kinetic_energy_and_motion": "O 69%, Rb 20%"}, {"frequency_cm-1": 140, "symmetry": "A″", "area_percent_of_strongest": 20, "kinetic_energy_and_motion": "O 70%, Rb 24%"}, {"frequency_cm-1": 160, "symmetry": "A″", "area_percent_of_strongest": 40, "kinetic_energy_and_motion": "O 83%"}, {"frequency_cm-1": 182, "symmetry": "A′", "area_percent_of_strongest": 14, "kinetic_energy_and_motion": "O 70%, V 23%"}, {"frequency_cm-1": 204, "symmetry": "A′", "area_percent_of_strongest": 19, "kinetic_energy_and_motion": "O 93%"}, {"frequency_cm-1": 222, "symmetry": "A″", "area_percent_of_strongest": 7, "kinetic_energy_and_motion": "O 98%; turns CO₃ groups"}, {"frequency_cm-1": 259, "symmetry": "A′", "area_percent_of_strongest": 11, "kinetic_energy_and_motion": "O 93%"}, {"frequency_cm-1": 293, "symmetry": "A″", "area_percent_of_strongest": 12, "kinetic_energy_and_motion": "O 94%"}, {"frequency_cm-1": 301, "symmetry": "A′", "area_percent_of_strongest": 15, "kinetic_energy_and_motion": "O 81%, V 18%"}, {"frequency_cm-1": 302, "symmetry": "A″", "area_percent_of_strongest": 6, "kinetic_energy_and_motion": "O 94%; turns O₂ groups"}, {"frequency_cm-1": 325, "symmetry": "A′", "area_percent_of_strongest": 18, "kinetic_energy_and_motion": "O 90%"}, {"frequency_cm-1": 334, "symmetry": "A″", "area_percent_of_strongest": 44, "kinetic_energy_and_motion": "O 92%"}, {"frequency_cm-1": 380, "symmetry": "A′", "area_percent_of_strongest": 17, "kinetic_energy_and_motion": "O 71%, V 27%"}, {"frequency_cm-1": 441, "symmetry": "A″", "area_percent_of_strongest": 1, "kinetic_energy_and_motion": "O 94%; turns O₂ groups"}, {"frequency_cm-1": 492, "symmetry": "A′", "area_percent_of_strongest": 100, "kinetic_energy_and_motion": "O 90%; shifts O₂ groups"}, {"frequency_cm-1": 605, "symmetry": "A″", "area_percent_of_strongest": 20, "kinetic_energy_and_motion": "O 54%, V 46%; stretches V–O"}, {"frequency_cm-1": 641, "symmetry": "A′", "area_percent_of_strongest": 16, "kinetic_energy_and_motion": "O 64%, V 35%; stretches V–O"}, {"frequency_cm-1": 686, "symmetry": "A′", "area_percent_of_strongest": 2, "kinetic_energy_and_motion": "O 92%; bends CO₃ groups"}, {"frequency_cm-1": 732, "symmetry": "A′", "area_percent_of_strongest": 3, "kinetic_energy_and_motion": "O 92%; bends CO₃ groups"}, {"frequency_cm-1": 844, "symmetry": "A″", "area_percent_of_strongest": "<1", "kinetic_energy_and_motion": "C 78%, O 22%; bends CO₃ groups"}, {"frequency_cm-1": 933, "symmetry": "A′", "area_percent_of_strongest": 58, "kinetic_energy_and_motion": "O 78%, V 22%; stretches V–O"}, {"frequency_cm-1": 938, "symmetry": "A″", "area_percent_of_strongest": 20, "kinetic_energy_and_motion": "O 98%; stretches O–O"}, {"frequency_cm-1": 963, "symmetry": "A′", "area_percent_of_strongest": 80, "kinetic_energy_and_motion": "O 97%; stretches O–O"}, {"frequency_cm-1": 1059, "symmetry": "A′", "area_percent_of_strongest": 15, "kinetic_energy_and_motion": "O 96%; stretches C–O symmetrically"}, {"frequency_cm-1": 1351, "symmetry": "A′", "area_percent_of_strongest": 7, "kinetic_energy_and_motion": "C 69%, O 31%; stretches C–O antisymmetrically"}, {"frequency_cm-1": 1575, "symmetry": "A′", "area_percent_of_strongest": 4, "kinetic_energy_and_motion": "C 72%, O 28%; stretches C–O antisymmetrically"}], "optical_modes_by_where_symmetry_allows_them": {"Raman and infrared": "21A′ + 15A″"}, "mean_electronic_permittivity": 2.55}, "structure": {"cell": {"a": 9.122, "b": 9.632, "c": 5.845, "beta": 122.93}, "sites": [["Rb", "2a", 0, 0, 0], ["Rb", "4b", 0.0328, 0.282, 0.5473], ["V", "2a", 0.4025, 0, 0.9114], ["C", "2a", 0.7346, 0, 0.252], ["O", "2a", 0.2982, 0, 0.581], ["O", "2a", 0.6387, 0, 0.3513], ["O", "2a", 0.6465, 0, 0.9827], ["O", "2a", 0.8986, 0, 0.3937], ["O", "4b", 0.2925, 0.1334, -0.0013], ["O", "4b", 0.4251, 0.199, 0.9722]], "relaxed_in": "r²SCAN", "starting_structure": "a calculated one from the Open Quantum Materials Database"}, "ground_state": {"method": "r²SCAN", "program": "dft", "energy_above_hull_meV_per_atom": 51, "magnetic_order": "none"}, "notes_on_the_results": {"notes": ["The line at 963 cm⁻¹ is 80% as strong as the strongest, so a small error could make them change places.", "In the vibration at 492 cm⁻¹, with the largest move of an atom taken as 0.1 Å, the first-order changes of length include 0.00 to +0.10 Å for V–O (1.62 to 1.94 Å long, and changing most at 1.94), +0.04 Å for V–C (2.57 Å long) and −0.09 to +0.03 Å for Rb–O (2.80 to 3.17 Å long, and changing most at 2.96).", "For the three strongest lines, the sites with at least 15% of the kinetic energy are: O6 (67%) and O5 (19%) in the A′ line at 492 cm⁻¹; O5 (44%) and O6 (39%) in the A′ line at 963 cm⁻¹; O1 (62%) and V (22%) in the A′ line at 933 cm⁻¹. An element's sites are numbered in the structure's order.", "With a least direct gap of only 2.76 eV in r²SCAN, the Raman strengths are rough, and in our test a gap of 1.2 eV gave ZnO the wrong strongest line. They grow fast as a gap narrows, so any error in the gap shows in them, and a laser of 2.33 eV that is near the real gap, or above it, gives other strengths, by resonance.", "Polar modes are given at their transverse frequencies, with only the Raman area that is scattered within about 15 cm⁻¹ of those. Their longitudinal and oblique waves scatter at other frequencies, up to 1619 cm⁻¹, and are left out of the lines, the total and the shares."]}, "run_times": {"this_property": ["r²SCAN DFPT Γ-point phonons, permittivity and Born charges with their ground state (13 atoms, 75 k-points, further k-points of its own for the field's response): 34 s on 16 vCPUs (AMD EPYC).", "r²SCAN DFPT Raman tensors and χ⁽²⁾ with their ground state (13 atoms, 4×4×4 k-mesh, further k-points of its own for the field's response): 32 s on 16 vCPUs (AMD EPYC).", "Together these used 18 vCPU-minutes."]}}